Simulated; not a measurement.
{"formula": "Ba2CoGe2O7", "space_group": "P-42_1m", "property": "shifts of the vibrations at Γ with pressure", "method": {"name": "harmonic modes at Γ, from force constants by displacements in r²SCAN+U, in cells with 2% less and more volume, with the shape and atoms relaxed, in the same magnetic order", "program": "The DFT code, with our own scripts for the modes and their slopes", "known_error": "We haven't tested a magnet's slopes against measurement, but in 14 insulators without moments, half of 62 measured slopes, all under 10 cm⁻¹ per GPa, were met within 0.4."}, "notes": ["A Grüneisen parameter is −d ln ν/d ln V, and a slope is that times the frequency over the bulk modulus, both at zero pressure and 0 K.", "In our tests, two codes' Grüneisen parameters differed by up to 0.15 for lines above 170 cm⁻¹, and mostly by up to 0.4 for those from 90 to 150, and none under 90 was compared. For a line near 90 cm⁻¹ that pressure softens fast, they were −5.9 and −4.4.", "Polar modes are taken at their transverse frequencies.", "The remaining notes are on the crystal's structure and ground state.", "In our tests on oxides, the gap in r²SCAN with a U missed measured ones by 0.5 eV on average, and was about as often too wide as too narrow.", "r²SCAN+U can choose the wrong magnetic order, or give one to a crystal that really has none."], "structure": {"cell": {"a": 8.398, "c": 5.564}, "sites": [["Ba", "4e", 0.1653, 0.6653, 0.4923], ["Co", "2a", 0, 0, 0], ["Ge", "4e", 0.3592, 0.8592, 0.0397], ["O", "2c", 0, 0.5, 0.8411], ["O", "4e", 0.3616, 0.8616, 0.7297], ["O", "8f", 0.0795, 0.1843, 0.8123]], "relaxed_in": "r²SCAN+U (U = 2.3 eV on Co)", "starting_structure": "a measured one from the Crystallography Open Database"}, "values": {"highest_mode_slope_cm-1_per_GPa": 9.2, "highest_mode_gruneisen_parameter": 0.9, "least_gruneisen_parameter_of_modes_from_50_cm-1": 0.14, "modes": [{"frequency_cm-1": 53, "symmetry": "B1", "allowed_in": "Raman", "gruneisen_parameter": 1.5, "slope_cm-1_per_GPa": 1.0, "kinetic_energy_and_motion": "Ba 93%"}, {"frequency_cm-1": 66, "symmetry": "E", "allowed_in": "Raman and infrared", "gruneisen_parameter": 1.7, "slope_cm-1_per_GPa": 1.4, "kinetic_energy_and_motion": "Ba 60%, O 23%"}, {"frequency_cm-1": 87, "symmetry": "A2", "allowed_in": "neither Raman nor infrared", "gruneisen_parameter": 3.5, "slope_cm-1_per_GPa": 3.7, "kinetic_energy_and_motion": "Ba 89%"}, {"frequency_cm-1": 90, "symmetry": "A1", "allowed_in": "Raman", "gruneisen_parameter": 1.6, "slope_cm-1_per_GPa": 1.8, "kinetic_energy_and_motion": "Ba 97%"}, {"frequency_cm-1": 92, "symmetry": "E", "allowed_in": "Raman and infrared", "gruneisen_parameter": 2.1, "slope_cm-1_per_GPa": 2.4, "kinetic_energy_and_motion": "Ba 66%, Ge 18%"}, {"frequency_cm-1": 103, "symmetry": "E", "allowed_in": "Raman and infrared", "gruneisen_parameter": 1.4, "slope_cm-1_per_GPa": 1.7, "kinetic_energy_and_motion": "Ba 41%, O 24%, Ge 20%"}, {"frequency_cm-1": 106, "symmetry": "A1", "allowed_in": "Raman", "gruneisen_parameter": 1.0, "slope_cm-1_per_GPa": 1.3, "kinetic_energy_and_motion": "Ba 83%"}, {"frequency_cm-1": 111, "symmetry": "E", "allowed_in": "Raman and infrared", "gruneisen_parameter": 0.6, "slope_cm-1_per_GPa": 0.7, "kinetic_energy_and_motion": "Ba 39%, Ge 33%, Co 15%"}, {"frequency_cm-1": 122, "symmetry": "B1", "allowed_in": "Raman", "gruneisen_parameter": 0.6, "slope_cm-1_per_GPa": 0.9, "kinetic_energy_and_motion": "Co 60%, O 35%"}, {"frequency_cm-1": 122, "symmetry": "A2", "allowed_in": "neither Raman nor infrared", "gruneisen_parameter": 0.2, "slope_cm-1_per_GPa": 0.3, "kinetic_energy_and_motion": "O 50%, Ge 41%; turns Ge₂O₇ groups"}, {"frequency_cm-1": 125, "symmetry": "B1", "allowed_in": "Raman", "gruneisen_parameter": 0.7, "slope_cm-1_per_GPa": 1.1, "kinetic_energy_and_motion": "Ge 41%, O 37%, Co 16%; turns Ge₂O₇ groups"}, {"frequency_cm-1": 128, "symmetry": "B2", "allowed_in": "Raman and infrared", "gruneisen_parameter": 1.5, "slope_cm-1_per_GPa": 2.4, "kinetic_energy_and_motion": "Ba 53%, Co 30%"}, {"frequency_cm-1": 146, "symmetry": "A1", "allowed_in": "Raman", "gruneisen_parameter": 1.2, "slope_cm-1_per_GPa": 2.2, "kinetic_energy_and_motion": "Ge 61%, O 35%; shifts Ge₂O₇ groups"}, {"frequency_cm-1": 147, "symmetry": "B2", "allowed_in": "Raman and infrared", "gruneisen_parameter": 1.3, "slope_cm-1_per_GPa": 2.3, "kinetic_energy_and_motion": "Ba 71%, Co 20%"}, {"frequency_cm-1": 151, "symmetry": "E", "allowed_in": "Raman and infrared", "gruneisen_parameter": 0.9, "slope_cm-1_per_GPa": 1.6, "kinetic_energy_and_motion": "O 74%, Ge 16%; bends Ge₂O₇ groups"}, {"frequency_cm-1": 157, "symmetry": "E", "allowed_in": "Raman and infrared", "gruneisen_parameter": 1.5, "slope_cm-1_per_GPa": 2.9, "kinetic_energy_and_motion": "Ge 37%, Ba 33%, O 29%"}, {"frequency_cm-1": 177, "symmetry": "B2", "allowed_in": "Raman and infrared", "gruneisen_parameter": 1.04, "slope_cm-1_per_GPa": 2.2, "kinetic_energy_and_motion": "Ge 35%, Ba 25%, Co 24%"}, {"frequency_cm-1": 180, "symmetry": "E", "allowed_in": "Raman and infrared", "gruneisen_parameter": 0.96, "slope_cm-1_per_GPa": 2.1, "kinetic_energy_and_motion": "O 57%, Co 29%"}, {"frequency_cm-1": 202, "symmetry": "A1", "allowed_in": "Raman", "gruneisen_parameter": 1.9, "slope_cm-1_per_GPa": 4.7, "kinetic_energy_and_motion": "O 51%, Ge 33%, Ba 15%; bends Ge₂O₇ groups"}, {"frequency_cm-1": 208, "symmetry": "A2", "allowed_in": "neither Raman nor infrared", "gruneisen_parameter": 1.06, "slope_cm-1_per_GPa": 2.7, "kinetic_energy_and_motion": "O 98%; bends Ge₂O₇ groups"}, {"frequency_cm-1": 222, "symmetry": "E", "allowed_in": "Raman and infrared", "gruneisen_parameter": 0.8, "slope_cm-1_per_GPa": 2.1, "kinetic_energy_and_motion": "Co 60%, O 24%"}, {"frequency_cm-1": 224, "symmetry": "B2", "allowed_in": "Raman and infrared", "gruneisen_parameter": 1.03, "slope_cm-1_per_GPa": 2.8, "kinetic_energy_and_motion": "Ge 52%, O 47%; bends Ge₂O₇ groups"}, {"frequency_cm-1": 225, "symmetry": "B1", "allowed_in": "Raman", "gruneisen_parameter": 0.7, "slope_cm-1_per_GPa": 1.9, "kinetic_energy_and_motion": "O 99%; bends Ge₂O₇ groups"}, {"frequency_cm-1": 241, "symmetry": "A1", "allowed_in": "Raman", "gruneisen_parameter": 0.84, "slope_cm-1_per_GPa": 2.4, "kinetic_energy_and_motion": "O 99%; bends Ge₂O₇ groups"}, {"frequency_cm-1": 250, "symmetry": "E", "allowed_in": "Raman and infrared", "gruneisen_parameter": 0.98, "slope_cm-1_per_GPa": 3.0, "kinetic_energy_and_motion": "O 85%; bends Ge₂O₇ groups"}, {"frequency_cm-1": 273, "symmetry": "B2", "allowed_in": "Raman and infrared", "gruneisen_parameter": 0.93, "slope_cm-1_per_GPa": 3.1, "kinetic_energy_and_motion": "O 85%; bends Ge₂O₇ groups"}, {"frequency_cm-1": 273, "symmetry": "E", "allowed_in": "Raman and infrared", "gruneisen_parameter": 0.61, "slope_cm-1_per_GPa": 2.0, "kinetic_energy_and_motion": "O 74%, Co 20%; bends Ge₂O₇ groups"}, {"frequency_cm-1": 297, "symmetry": "A2", "allowed_in": "neither Raman nor infrared", "gruneisen_parameter": 0.24, "slope_cm-1_per_GPa": 0.9, "kinetic_energy_and_motion": "O 60%, Ge 38%; bends Ge₂O₇ groups"}, {"frequency_cm-1": 299, "symmetry": "B1", "allowed_in": "Raman", "gruneisen_parameter": 0.14, "slope_cm-1_per_GPa": 0.5, "kinetic_energy_and_motion": "O 65%, Ge 34%; bends Ge₂O₇ groups"}, {"frequency_cm-1": 307, "symmetry": "E", "allowed_in": "Raman and infrared", "gruneisen_parameter": 0.44, "slope_cm-1_per_GPa": 1.6, "kinetic_energy_and_motion": "O 76%, Ge 23%; bends Ge₂O₇ groups"}, {"frequency_cm-1": 358, "symmetry": "A1", "allowed_in": "Raman", "gruneisen_parameter": 0.37, "slope_cm-1_per_GPa": 1.6, "kinetic_energy_and_motion": "O 65%, Ge 35%; bends Ge₂O₇ groups"}, {"frequency_cm-1": 391, "symmetry": "E", "allowed_in": "Raman and infrared", "gruneisen_parameter": 0.63, "slope_cm-1_per_GPa": 3.0, "kinetic_energy_and_motion": "O 92%; bends Ge₂O₇ groups"}, {"frequency_cm-1": 398, "symmetry": "B1", "allowed_in": "Raman", "gruneisen_parameter": 1.69, "slope_cm-1_per_GPa": 8.1, "kinetic_energy_and_motion": "O 78%, Co 20%; bends Ge₂O₇ groups"}, {"frequency_cm-1": 405, "symmetry": "B2", "allowed_in": "Raman and infrared", "gruneisen_parameter": 0.78, "slope_cm-1_per_GPa": 3.8, "kinetic_energy_and_motion": "O 91%; bends Ge₂O₇ groups"}, {"frequency_cm-1": 413, "symmetry": "E", "allowed_in": "Raman and infrared", "gruneisen_parameter": 1.42, "slope_cm-1_per_GPa": 7.1, "kinetic_energy_and_motion": "O 72%, Co 18%; stretches Co–O"}, {"frequency_cm-1": 427, "symmetry": "A2", "allowed_in": "neither Raman nor infrared", "gruneisen_parameter": 1.17, "slope_cm-1_per_GPa": 6.1, "kinetic_energy_and_motion": "O 98%; bends Ge₂O₇ groups"}, {"frequency_cm-1": 441, "symmetry": "A1", "allowed_in": "Raman", "gruneisen_parameter": 0.92, "slope_cm-1_per_GPa": 4.9, "kinetic_energy_and_motion": "O 82%, Ge 18%"}, {"frequency_cm-1": 461, "symmetry": "B2", "allowed_in": "Raman and infrared", "gruneisen_parameter": 0.93, "slope_cm-1_per_GPa": 5.2, "kinetic_energy_and_motion": "O 70%, Ge 24%; bends Ge₂O₇ groups"}, {"frequency_cm-1": 468, "symmetry": "E", "allowed_in": "Raman and infrared", "gruneisen_parameter": 1.08, "slope_cm-1_per_GPa": 6.1, "kinetic_energy_and_motion": "O 78%; bends Ge₂O₇ groups"}, {"frequency_cm-1": 487, "symmetry": "B2", "allowed_in": "Raman and infrared", "gruneisen_parameter": 0.6, "slope_cm-1_per_GPa": 3.5, "kinetic_energy_and_motion": "O 75%, Ge 22%; stretches Ge–O symmetrically"}, {"frequency_cm-1": 500, "symmetry": "A1", "allowed_in": "Raman", "gruneisen_parameter": 0.68, "slope_cm-1_per_GPa": 4.1, "kinetic_energy_and_motion": "O 80%, Ge 19%"}, {"frequency_cm-1": 686, "symmetry": "E", "allowed_in": "Raman and infrared", "gruneisen_parameter": 0.64, "slope_cm-1_per_GPa": 5.3, "kinetic_energy_and_motion": "O 89%; stretches Ge–O"}, {"frequency_cm-1": 690, "symmetry": "E", "allowed_in": "Raman and infrared", "gruneisen_parameter": 0.58, "slope_cm-1_per_GPa": 4.8, "kinetic_energy_and_motion": "O 84%, Ge 16%; stretches Ge–O antisymmetrically"}, {"frequency_cm-1": 701, "symmetry": "B1", "allowed_in": "Raman", "gruneisen_parameter": 0.59, "slope_cm-1_per_GPa": 5.0, "kinetic_energy_and_motion": "O 84%, Ge 16%; stretches Ge–O antisymmetrically"}, {"frequency_cm-1": 752, "symmetry": "B2", "allowed_in": "Raman and infrared", "gruneisen_parameter": 0.5, "slope_cm-1_per_GPa": 4.6, "kinetic_energy_and_motion": "O 92%; stretches Ge–O"}, {"frequency_cm-1": 759, "symmetry": "A1", "allowed_in": "Raman", "gruneisen_parameter": 0.46, "slope_cm-1_per_GPa": 4.3, "kinetic_energy_and_motion": "O 96%; stretches Ge–O symmetrically"}, {"frequency_cm-1": 759, "symmetry": "E", "allowed_in": "Raman and infrared", "gruneisen_parameter": 0.62, "slope_cm-1_per_GPa": 5.7, "kinetic_energy_and_motion": "O 82%, Ge 18%; stretches Ge–O antisymmetrically"}, {"frequency_cm-1": 763, "symmetry": "B2", "allowed_in": "Raman and infrared", "gruneisen_parameter": 0.59, "slope_cm-1_per_GPa": 5.4, "kinetic_energy_and_motion": "O 82%, Ge 18%; stretches Ge–O"}, {"frequency_cm-1": 765, "symmetry": "A2", "allowed_in": "neither Raman nor infrared", "gruneisen_parameter": 0.5, "slope_cm-1_per_GPa": 4.6, "kinetic_energy_and_motion": "O 83%, Ge 16%; stretches Ge–O antisymmetrically"}, {"frequency_cm-1": 776, "symmetry": "A1", "allowed_in": "Raman", "gruneisen_parameter": 0.6, "slope_cm-1_per_GPa": 5.7, "kinetic_energy_and_motion": "O 81%, Ge 19%; stretches Ge–O antisymmetrically"}, {"frequency_cm-1": 838, "symmetry": "E", "allowed_in": "Raman and infrared", "gruneisen_parameter": 0.9, "slope_cm-1_per_GPa": 9.2, "kinetic_energy_and_motion": "O 96%; stretches Ge–O antisymmetrically"}], "bulk_modulus_GPa": 83, "percent_change_of_axes_for_1_percent_of_volume": {"a": 0.31, "c": 0.37}}, "ground_state": {"method": "r²SCAN+U", "program": "dft", "energy_above_hull_meV_per_atom": 0, "magnetic_order": "antiferromagnetic"}, "notes_on_the_results": {"notes": ["A separate calculation of its harmonic spectrum, by frozen waves, found no imaginary mode at its own wavevectors."]}, "run_times": {"this_property": ["r²SCAN+U relaxation in a fixed cell, 5 runs (24 atoms, 175 k-points, spin-polarised): from 46 s (2 steps) to 1.8 min (5 steps) on 16 vCPUs (AMD EPYC), summing to 6.5 min.", "r²SCAN+U finite-difference Γ-point phonons with their ground state, 3 runs (24 atoms, 54 k-points, spin-polarised): 14 to 18 min each on 16 vCPUs (AMD EPYC), summing to 47 min.", "Together these used 14 vCPU-hours."]}}